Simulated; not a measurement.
{"formula": "C", "crystal": "diamond", "space_group": "Fd-3m", "property": "how much a point defect lowers the lattice thermal conductivity", "of": {"defect": "B between the atoms", "charge": -1, "unpaired_electrons": 2, "masses_amu": {"B": 10.8}, "1e20_per_cm3_as_percent_of_the_atoms": 0.056}, "series": ["Defects between the atoms in diamond, at a charge of −1, as scatterers of heat", "B between the atoms in diamond, at each charge, as a scatterer of heat", "B between the atoms in different crystals, at a charge of −1, as a scatterer of heat"], "method": {"programs": "VASP 6.6.1 for the forces, phono3py 4.13 for three-phonon scattering and the Boltzmann equation, FourPhonon 1.3 for four-phonon scattering, and our own scripts for the sum over the three lowest branches, isotope scattering (by Tamura's formula), relaxations, force constants and T-matrix", "steps": ["The defect's spin and starting structure were taken from a separate search of ours in VASP, among several structures. ", "It was relaxed in r²SCAN in supercells of 64 and 216 sites, and from r²SCAN's structure in HSE06 and in PBEsol in 64, each at that method's own lattice constants, in a uniform background charge, with its spin held. Since one k-point can distort a defect in the small supercell, r²SCAN relaxed it there with 4 symmetric ones, and the force that one alone then leaves was taken out of the other two methods' relaxations. Its distances and stretching constants are given for the large supercell in r²SCAN, and for the small one in the other two. ", "In each of those, force constants were calculated for the guest and its first neighbours, and for any far-moved or spin-bearing atoms and their neighbours, by moves of ±0.02 Å, with symmetry used for equivalent atoms. In r²SCAN's small supercell that was done for the nearest 21 atoms, out to about the second neighbours, and every method takes the outer ones' part from there. HSE06 and PBEsol take the change from the small supercell to the large one from r²SCAN. Further out, to about 7 Å, the change in the force constants comes from the defect's strain and the pure crystal's third-order constants.", "Each phonon's rate of scattering is the T-matrix's, which holds to all orders for one defect in an endless crystal (after Mingo and others, 2010). It's averaged over the defect's orientations, multiplied by the concentration, and added to the phonon's other rates. A rate that is given for a frequency is a weighted mean over the phonons within about 12% of it, each scaled to it as the fourth power (or within about 20% and as the square, for the pure crystal's). So near a sharp resonance it can be far from the rate at that very frequency. Mass and bonds interfere, so their separate parts don't add up to the whole. A resonance here is a frequency at which one scattering channel's phase shift rises through an odd multiple of π/2, where that channel scatters as strongly as it can. It may be sharp or very broad, and is counted only if the shift goes on by at least 0.1π before it falls back. The shifts are found with the crystal's spectrum smoothed over about 0.2% of its highest frequency, so a resonance that needs a sharper feature of that spectrum, such as a flat band's edge, isn't counted. In 200 tests on coarser grids of frequencies and wavevectors, 96% gave the same result within 3%. In the others the lowest resonance moved by up to 60%, or was found on only one grid.", "The pure crystal was relaxed in each method, at 0 K and with no thermal expansion. HSE06's was relaxed in r²SCAN with the hybrid's change in the forces and stress added, as found in a supercell of 64 atoms.", "Its harmonic force constants come from moving each atom by ±0.02 Å, in r²SCAN in a supercell of 216 atoms. HSE06's and PBEsol's are those, plus the method's own difference from r²SCAN in 64 atoms. Each supercell has one k-point, away from Γ, and a cutoff of 420 eV.", "Its third- and fourth-order constants were fitted to the forces in small, randomly shaken supercells, in r²SCAN and in PBEsol. HSE06 has no fit of its own. It takes r²SCAN's, with the third order multiplied by 1.06, the ratio of the two methods' cubic forces in one shaken supercell.", "The conductivity is the lattice's alone, with three-phonon, four-phonon and natural isotope scattering, and is a mean over directions unless one is named. Relaxation times were summed over a mesh of 29,791 wavevectors, except in the three lowest branches, which our own script summed over 6,000 distinct ones that crowd towards Γ. There the three- and four-phonon rates are interpolated, with the three-phonon ones near Γ calculated on meshes two and four times as fine. For longer waves than were calculated, both are taken to fall as the square of the frequency. What the full solution of the Boltzmann equation adds to the relaxation times' result was taken from a mesh of 9,261 wavevectors, and the tunnelling between branches was added."], "known_error": "This method missed our pass mark against measurements at 300 K. For 11 impurities that give few free carriers, r²SCAN's added thermal resistivity is typically off by a factor of 1.6, either way, where the mark was 1.5. The worst three are off by 2.5 to 3, and the conductivity itself typically by 22%. Of 21 pairs of their samples that differ clearly, 15 are in the right order. A twelfth impurity gave no result. No interstitial is in that check. It's much worse for dopants that give free carriers. For five in Si, 3C-SiC and GaN, the measured added resistivity is typically four times r²SCAN's, and can be far more, probably because the carriers' own scattering is left out. So these values aren't those of a crystal with that many free carriers. The change in the force constants is cut off beyond the nearest atoms, in every method alike. Against r²SCAN's own forces for a frozen sound wave, on ten dopants, that put the bonds' part of the scattering off by about 10% in the middle of the acoustic band, and by a typical factor of 1.5 (2.7 at worst) at the lowest frequencies tested, either way. Against published calculations of 12 defects, r²SCAN's added resistivity is within 40% for nine. For three shallow dopants it's about two to four times smaller than theirs, which we haven't explained."}, "structure": {"host": {"sites_in_r²SCAN": [["C", "8a", 0.125, 0.125, 0.125]], "origin_choice": 2, "starting_structure": "a measured one from the Crystallography Open Database"}, "the_guest's_place_in_r²SCAN_as_fractions_of_the_cell": [0.602, 0.113, 0.625], "nearby_atoms_in_r²SCAN_in_Å_from_the_guest_with_x_along_a_and_y_in_the_plane_of_a_and_b": [["B", 0.0, 0.0, 0.0], ["C", 0.77, 0.91, -1.0], ["C", -0.87, -0.9, -0.91], ["C", 1.0, -0.85, 0.89], ["C", -0.88, 0.95, 0.93], ["C", 1.2, 1.79, 0.01], ["C", -1.72, -1.76, -0.01], ["C", 0.1, -1.73, 1.78], ["C", -1.73, 0.04, 1.79], ["C", -1.73, 0.02, -1.8], ["C", 0.07, -1.75, -1.78], ["C", -1.73, 1.83, 0.01], ["C", 1.87, -1.74, 0.01], ["C", 1.85, 0.08, -1.77], ["C", 1.9, 0.05, 1.77], ["C", -0.03, 1.84, 1.84], ["C", -0.01, 1.82, -1.85]]}, "notes": {"on all the methods": ["These values are for this defect alone, spread at random, with no clusters or precipitates. The higher concentrations may be far more than the crystal can dissolve.", "A charged defect comes with free carriers or with other defects that balance its charge, and their own scattering is left out, as is any heat that carriers conduct. For a shallow dopant, the free carriers can scatter more than the dopant does.", "Scattering by the defect's spin, or by its hopping between equivalent distortions, is left out.", "Spin–orbit coupling is left out.", "In r²SCAN, the added resistivity at 1e20 per cm³ changes by 0.72% without the finest mesh of wavevectors, by relaxation times, and by 0.23% if the second neighbours' own force constants come from the strain alone.", "In the small supercell, one k-point leaves a force of up to 0.27 eV/Å in r²SCAN on the structure that was relaxed with several. So the defect feels its periodic images strongly there, and the other methods' differences from r²SCAN are less sure.", "The pure crystal's own force constants and scattering rates were calculated once beforehand, in 65 core-hours, which the runs below leave out.", "VASP prints its BRMIX warning once in a charged cell's first, rough run, since that starts from neutral atoms' density. That one is harmless."]}, "run_times": ["r²SCAN relaxation in VASP, 3 runs (65 to 217 atoms): 276 to 2,564 s each on 32 vCPUs (AMD EPYC, Intel Xeon).", "r²SCAN relaxation in VASP (65 atoms): 39 s on 16 vCPUs (Intel Xeon).", "r²SCAN force constants in VASP, 2 runs (65 atoms): 986 to 1,288 s each on 16 vCPUs (Intel Xeon).", "the change in the force constants, and the supercell's stability, 8 runs: 1 to 2 s each on 4 vCPUs (AMD EPYC, Intel Xeon).", "r²SCAN force constants in VASP, 12 runs (217 atoms): 552 to 2,267 s each on 32 vCPUs (AMD EPYC, Intel Xeon).", "the change in the force constants, matched between the supercells, 3 runs: 1 to 2 s each on 4 vCPUs (Intel Xeon).", "the T-matrix, and the Boltzmann equation in phono3py, 3 runs: 292 to 367 s each on 16 vCPUs (AMD EPYC, Intel Xeon).", "the scattering's phase shifts, for any resonances, 3 runs: 94 to 104 s each on 16 vCPUs (AMD EPYC).", "HSE06 relaxation in VASP (65 atoms): 275 s on 16 vCPUs (Intel Xeon).", "HSE06 single point, with the orbitals' phases, in VASP (65 atoms): 116 s on 16 vCPUs (Intel Xeon).", "HSE06 force constants in VASP, 2 runs (65 atoms): 1,732 to 2,687 s each on 16 vCPUs (AMD EPYC, Intel Xeon).", "PBEsol relaxation in VASP (65 atoms): 89 s on 16 vCPUs (AMD EPYC).", "PBEsol force constants in VASP (65 atoms): 992 s on 16 vCPUs (AMD EPYC)."]}